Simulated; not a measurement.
{"series": "Reductive elimination of H–F from MHF2, in the gas", "what_changes": "the central atom, M", "about": "These values are gathered from the members' own records, and the series may have further members that aren't given here. A pair of members is compared in the methods that have both. The methods disagree on it if two put it in opposite orders, each by more than any stated margin, and it's otherwise too close to tell if one is within that margin. Signs are counted likewise. A percentage is null where the mean size is within the margin. Agreement between methods doesn't show that they're right.", "quantities": [{"quantity": "the reaction's enthalpy at 298 K, in kJ/mol", "methods_and_checks": ["Single points, in Gaussian bases, on PBE0-D3(BJ) structures, with shared vibrational and spin–orbit terms. CCSD(T) is in a triple-zeta basis, with MP2's correction to quadruple zeta. A member may never have been made. The check that follows covers only the members that are marked as within it. On 16 measured enthalpies of reductive elimination (of H2, CH4, SiH4 or a halogen, mostly from groups 13 and 14), ωB97M-V is off by a mean of 11 kJ/mol (3.7%), and passes the marks that were set beforehand."], "members": [{"member": "RuHF2", "note": "RuF has a degenerate ground state, whose spin–orbit lowering (about 17 kJ/mol to first order) is treated only roughly, and may be missed in part or wholly. Every method shares that error.", "ωB97M-V": 172.5, "PBE0-D3(BJ)": 191.7, "r²SCAN-D4": 233.3, "ωB97M(2)": 188.8, "CCSD(T)": 196.5}, {"member": "RhHF2", "note": "RhF has a degenerate ground state, whose spin–orbit lowering (about 14 kJ/mol to first order) is treated only roughly, and may be missed in part or wholly. Every method shares that error. CCSD(T) is unsure for RhHF2, whose T1 diagnostic is 0.050. The DFT code warned of RhHF2 in CCSD(T) (reference not lowest), so that method's value is less sure. Its own record has more doubts.", "ωB97M-V": 57.0, "PBE0-D3(BJ)": 80.6, "r²SCAN-D4": 133.4, "ωB97M(2)": 75.6, "CCSD(T)": 79.4}, {"member": "IrHF2", "note": "IrF has a degenerate ground state, whose spin–orbit lowering (about 65 kJ/mol to first order) is treated only roughly, and may be missed in part or wholly. Every method shares that error. The DFT code warned of IrHF2 in CCSD(T) (reference not lowest), so that method's value is less sure. The DFT code warned of IrF in CCSD(T) (reference not lowest), so that method's value is less sure.", "ωB97M-V": 198.1, "PBE0-D3(BJ)": 213.6, "r²SCAN-D4": 238.4, "ωB97M(2)": 212.3, "CCSD(T)": 201.9}], "agreement": {"margin": 4.0, "all methods": {"on_each_member's_sign": {"agree": 3, "disagree": 0}, "on_each_pair's_order": {"agree": 3, "disagree": 0}}, "PBE0-D3(BJ) against ωB97M-V": {"on_each_member's_sign": {"agree": 3, "disagree": 0}, "on_each_pair's_order": {"agree": 3, "disagree": 0}, "mean_difference": 19.4, "mean_absolute_difference_as_percent_of_the_mean_size": 13.6, "mean_absolute_difference_in_changes_between_members_as_percent_of_their_mean_size": 5.7}, "r²SCAN-D4 against ωB97M-V": {"on_each_member's_sign": {"agree": 3, "disagree": 0}, "on_each_pair's_order": {"agree": 3, "disagree": 0}, "mean_difference": 59.2, "mean_absolute_difference_as_percent_of_the_mean_size": 41.5, "mean_absolute_difference_in_changes_between_members_as_percent_of_their_mean_size": 25.6}, "ωB97M(2) against ωB97M-V": {"on_each_member's_sign": {"agree": 3, "disagree": 0}, "on_each_pair's_order": {"agree": 3, "disagree": 0}, "mean_difference": 16.4, "mean_absolute_difference_as_percent_of_the_mean_size": 11.5, "mean_absolute_difference_in_changes_between_members_as_percent_of_their_mean_size": 3.1}, "CCSD(T) against ωB97M-V": {"on_each_member's_sign": {"agree": 3, "disagree": 0}, "on_each_pair's_order": {"agree": 3, "disagree": 0}, "mean_difference": 16.7, "mean_absolute_difference_as_percent_of_the_mean_size": 11.7, "mean_absolute_difference_in_changes_between_members_as_percent_of_their_mean_size": 14.3}}}, {"quantity": "the saddle point's enthalpy over the separate reactants at 298 K, in kJ/mol", "methods_and_checks": ["Single points, in Gaussian bases, on PBE0-D3(BJ) structures, with shared vibrational and spin–orbit terms. CCSD(T) is in a triple-zeta basis, with MP2's correction to quadruple zeta. A member may never have been made. The check that follows covers only the members that are marked as within it. A check on 9 measured activation energies (of β-hydride elimination from alkyls of B, Al and Ga, and of the decay of SiH4, Si2H6 and GeH4) missed its marks, as only 5 gave a saddle in PBE0. With ωB97M-V added for such saddles, 9 of the same cases give one, and ωB97M-V is off by a mean of 10 kJ/mol (6.3%), and most on Si2H6, whose saddle lies under its products. Its changes between like molecules are 83% off, and too few are clear for a verdict."], "members": [{"member": "RuHF2", "note": "In enthalpy the saddle lies below the separate products, so parting those takes more than this barrier. RuF has a degenerate ground state, whose spin–orbit lowering (about 17 kJ/mol to first order) is treated only roughly, and may be missed in part or wholly. Every method shares that error.", "ωB97M-V": 142.6, "PBE0-D3(BJ)": 142.5, "r²SCAN-D4": 151.5, "ωB97M(2)": 148.8, "CCSD(T)": 146.5}, {"member": "RhHF2", "note": "RhF has a degenerate ground state, whose spin–orbit lowering (about 14 kJ/mol to first order) is treated only roughly, and may be missed in part or wholly. Every method shares that error. CCSD(T) is unsure for RhHF2, whose T1 diagnostic is 0.050. The DFT code warned of RhHF2 in CCSD(T) (reference not lowest), so that method's value is less sure. CCSD(T) is unsure for the saddle, whose T1 diagnostic is 0.044. Its own record has more doubts.", "ωB97M-V": 73.6, "PBE0-D3(BJ)": 77.2, "r²SCAN-D4": 92.9, "ωB97M(2)": 80.4, "CCSD(T)": 80.2}, {"member": "IrHF2", "note": "In enthalpy the saddle lies below the separate products, so parting those takes more than this barrier. IrF has a degenerate ground state, whose spin–orbit lowering (about 65 kJ/mol to first order) is treated only roughly, and may be missed in part or wholly. Every method shares that error. The DFT code warned of IrHF2 in CCSD(T) (reference not lowest), so that method's value is less sure. Its own record has more doubts.", "ωB97M-V": 148.0, "PBE0-D3(BJ)": 150.6, "r²SCAN-D4": 154.2, "ωB97M(2)": 154.5, "CCSD(T)": 149.6}], "agreement": {"margin": 4.0, "all methods": {"on_each_member's_sign": {"agree": 3, "disagree": 0}, "on_each_pair's_order": {"agree": 2, "disagree": 0, "too_close_to_tell": 1}}, "PBE0-D3(BJ) against ωB97M-V": {"on_each_member's_sign": {"agree": 3, "disagree": 0}, "on_each_pair's_order": {"agree": 3, "disagree": 0}, "mean_difference": 2.03, "mean_absolute_difference_as_percent_of_the_mean_size": 1.7, "mean_absolute_difference_in_changes_between_members_as_percent_of_their_mean_size": 5.0}, "r²SCAN-D4 against ωB97M-V": {"on_each_member's_sign": {"agree": 3, "disagree": 0}, "on_each_pair's_order": {"agree": 2, "disagree": 0, "too_close_to_tell": 1}, "mean_difference": 11.5, "mean_absolute_difference_as_percent_of_the_mean_size": 9.4, "mean_absolute_difference_in_changes_between_members_as_percent_of_their_mean_size": 17.6}, "ωB97M(2) against ωB97M-V": {"on_each_member's_sign": {"agree": 3, "disagree": 0}, "on_each_pair's_order": {"agree": 3, "disagree": 0}, "mean_difference": 6.5, "mean_absolute_difference_as_percent_of_the_mean_size": 5.4, "mean_absolute_difference_in_changes_between_members_as_percent_of_their_mean_size": 0.8}, "CCSD(T) against ωB97M-V": {"on_each_member's_sign": {"agree": 3, "disagree": 0}, "on_each_pair's_order": {"agree": 2, "disagree": 0, "too_close_to_tell": 1}, "mean_difference": 4.03, "mean_absolute_difference_as_percent_of_the_mean_size": 3.3, "mean_absolute_difference_in_changes_between_members_as_percent_of_their_mean_size": 6.7}}}]}